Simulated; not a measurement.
{"formula": "GdNHBr", "space_group": "P6_3mc", "property": "magnetic ground state among collinear orders", "method": {"name": "r²SCAN+rVV10", "program": "dft", "known_error": "On compounds whose moments are Gd's in our tests, it told rightly whether a magnet has a net moment or is an antiferromagnet in 74 of 88, and gave a net moment to 14 of the 68 antiferromagnets. Its competing phases and elements may have used any of our builds. Put on one zero, their energies agreed within 0.13 meV per atom in nine of ten, but about one magnetic run in fifty ended in another state."}, "notes": ["The moments are spins alone, and a site's is that within a sphere whose radius is about 0.4 of its atom's shortest bond.", "The gap in r²SCAN+rVV10 is typically 20 to 30% too narrow, by our tests.", "The nearest spins form triangles, whose three spins can't all be opposed. So a non-collinear order, which this search leaves out, may be lower."], "caution": "Some of these results are doubtful; see the notes after them.", "values": {"magnetic_order": "antiferromagnetic", "kind_of_order_is_decided_in_this_method": true, "net_moment_μB_per_formula_unit": 0.0, "site_moments_μB": {"Gd": [6.87, -6.87]}, "list_of_orders": [{"order": "the ground state's order (spins opposed in 2/3 of the Gd–Gd pairs at 3.88 Å, 1/3 at 5.82 Å and 1/3 at 6.71 Å)", "energy_meV_per_magnetic_atom": -1.9}, {"order": "spins opposed in 2/3 of the Gd–Gd pairs at 3.88 Å, 1/3 at 5.82 Å and 2/3 at 6.71 Å", "energy_meV_per_magnetic_atom": -1.8}, {"order": "spins opposed in 2/3 of the Gd–Gd pairs at 3.88 Å, half at 5.82 Å and 2/3 at 6.71 Å", "energy_meV_per_magnetic_atom": -1.8}, {"order": "spins opposed in 2/3 of the Gd–Gd pairs at 3.88 Å, 2/3 at 5.82 Å and 2/3 at 6.71 Å", "energy_meV_per_magnetic_atom": -1.7}, {"order": "parallel spins", "energy_meV_per_magnetic_atom": 0}]}, "structure": {"cell": {"a": 3.877, "c": 10.739}, "sites": [["Gd", "2b", "1/3", "2/3", 0], ["N", "2a", 0, 0, 0.0547], ["H", "2a", 0, 0, 0.1503], ["Br", "2b", "1/3", "2/3", 0.3064]], "relaxed_in": "r²SCAN+rVV10", "starting_structure": "a calculated one, made by putting other elements into a structure from the Materials Project or the Crystallography Open Database and relaxing it with the learned potential PET-OMat"}, "ground_state": {"method": "r²SCAN+rVV10", "program": "dft", "energy_above_hull_meV_per_atom": 0}, "notes_on_the_results": {"notes": ["By their coarse meshes of k-points, the list's energies can be several meV off.", "The crystal's strongest bonds, judged by their lengths, formed layers before its relaxation, and now form a three-dimensional network.", "Spins are opposed in 2/3 of the Gd–Gd pairs at 3.88 Å. The spins form (110) layers 1.9 Å apart, two up and two down.", "This is the lowest state found from seven collinear starts. The list's distances and energies, per Gd, are from rougher runs with fewer k-points, on the structure relaxed from parallel spins. With the full k-points, and relaxed only where that promised a gain, this state lies 1.9 meV per Gd below parallel spins. Relaxing this order promised next to no gain, so its structure is the one to which the parallel start relaxed. The list leaves out further states, from +0.2 up."]}}